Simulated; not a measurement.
{"formula": "BaY2Se4", "space_group": "Pnma", "property": "dielectric response", "method": {"name": "r²SCAN perturbation theory for the field, and r²SCAN+rVV10 finite displacements for the vibrations, at 0 K", "program": "dft", "known_error": "In our tests against measurements, in r²SCAN, electronic permittivities of main-group and closed-shell compounds were typically 4% too high (65 crystals), and static ones under 20 were 4% off (85, mostly measured at room temperature)."}, "notes": ["The indices and the reflectance, at normal incidence, hold well below the gap and above the vibrations, and the polarisability is by Clausius and Mossotti's relation. A single permittivity is a mean over directions, and the single index and the reflectance follow from the mean electronic permittivity. The principal indices are listed lowest first, and the birefringence is their spread.", "Tensors have x along a and y in the plane of a and b, and a Born tensor is that of the atom at its site's listed position, with a row for each direction of the field. An element's sites are numbered in the structure's order.", "The listed frequencies are harmonic, at Γ and transverse, with each degenerate set given once. Stability away from Γ wasn't calculated.", "The remaining notes are on the crystal's structure and ground state.", "The gap in r²SCAN+rVV10 is typically 20 to 30% too narrow, by our tests."], "structure": {"cell": {"a": 12.729, "b": 4.182, "c": 15.1}, "sites": [["Ba", "4c", 0.2408, 0.25, 0.1645], ["Y", "4c", 0.0648, 0.25, 0.3915], ["Y", "4c", 0.0795, 0.25, 0.9003], ["Se", "4c", 0.0855, 0.25, 0.5773], ["Se", "4c", 0.2935, 0.25, 0.8363], ["Se", "4c", 0.3733, 0.25, 0.5253], ["Se", "4c", 0.4762, 0.25, 0.2832]], "relaxed_in": "r²SCAN+rVV10", "starting_structure": "a calculated one from the Materials Project"}, "values": {"static_permittivity": 14.2, "electronic_permittivity": 6.17, "ionic_permittivity": 8.05, "refractive_index": 2.48, "principal_refractive_indices": [2.443, 2.495, 2.512], "birefringence": 0.069, "reflectance_below_the_gap": 0.181, "electronic_polarisability_Å3_per_formula_unit": 30.3, "static_permittivity_tensor": [[13.4, 0, 0], [0, 15.0, 0], [0, 0, 14.2]], "electronic_permittivity_tensor": [[5.97, 0, 0], [0, 6.31, 0], [0, 0, 6.22]], "born_charges_e": [{"site": "Ba", "mean": 2.72, "tensor": [[2.97, 0, 0], [0, 2.43, 0], [0.13, 0, 2.77]]}, {"site": "Y1", "mean": 3.85, "tensor": [[3.24, 0, -0.2], [0, 4.15, 0], [-0.08, 0, 4.16]]}, {"site": "Y2", "mean": 3.74, "tensor": [[3.38, 0, -0.43], [0, 4.29, 0], [-0.29, 0, 3.54]]}, {"site": "Se1", "mean": -2.53, "tensor": [[-2.33, 0, -0.14], [0, -2.77, 0], [0.01, 0, -2.48]]}, {"site": "Se2", "mean": -2.62, "tensor": [[-3.02, 0, -0.12], [0, -2.8, 0], [-0.1, 0, -2.04]]}, {"site": "Se3", "mean": -2.54, "tensor": [[-2.18, 0, 0.11], [0, -2.79, 0], [0.05, 0, -2.65]]}, {"site": "Se4", "mean": -2.62, "tensor": [[-2.06, 0, 0.47], [0, -2.5, 0], [0.55, 0, -3.3]]}], "infrared_active_frequencies_cm-1": [44, 49, 52, 61, 70, 83, 89, 90, 92, 100, 103, 103, 118, 119, 128, 129, 129, 134, 150, 151, 159, 159, 168, 169, 179, 179, 183, 196, 206, 210, 226, 230], "permittivity_that_each_adds": [0.02, 0.0, 0.1, 0.01, 0.03, 0.05, 0.16, 0.13, 0.09, 0.13, 0.43, 0.81, 0.08, 0.01, 0.02, 0.01, 0.38, 0.0, 0.23, 2.2, 0.11, 0.63, 0.13, 0.29, 0.64, 0.85, 0.39, 0.06, 0.0, 0.0, 0.05, 0.01], "other_optical_frequencies_cm-1": [40, 46, 53, 54, 62, 63, 64, 69, 70, 73, 73, 76, 77, 78, 85, 97, 101, 103, 109, 116, 117, 122, 130, 132, 133, 134, 135, 138, 138, 138, 138, 150, 152, 152, 153, 157, 159, 160, 160, 161, 166, 172, 178, 189, 196, 208, 210, 221, 230], "highest_polar_longitudinal_frequency_cm-1": 247}, "ground_state": {"method": "r²SCAN+rVV10", "program": "dft", "energy_above_hull_meV_per_atom": 0, "magnetic_order": "none"}, "notes_on_the_results": {"notes": ["Of the 8.05 that the ions add to the mean permittivity, 2.20 comes from the vibration at 151 cm⁻¹ (kinetic energy 49% Se and 48% Y), 0.85 from that at 179 cm⁻¹ (56% Se and 44% Y) and 0.81 from that at 103 cm⁻¹ (57% Ba, 30% Se and 13% Y). The lowest vibration that adds 0.1 or more is at 89 cm⁻¹ (69% Se and 26% Y), and adds 0.16. The polar vibrations' mean frequency, weighted by what each adds and taken over inverse squares, is 130 cm⁻¹.", "The lowest optical vibration's kinetic energy is 48% Se, 30% Y and 22% Ba, and the highest one's 58% Y and 41% Se.", "The structure's symmetry forbids piezoelectricity."]}, "run_times": {"this_property": ["r²SCAN+rVV10 finite-difference Γ-point phonons with their ground state (28 atoms, 24 k-points): 5.6 min on 16 vCPUs (AMD EPYC).", "r²SCAN DFPT permittivity and Born charges with their ground state (28 atoms, 24 k-points, further k-points of its own for the field's response): 1.7 min on 16 vCPUs (AMD EPYC).", "Together these used 1.9 vCPU-hours."]}}